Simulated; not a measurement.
{"step": "CH3NH* → CH2NH* + H*", "face": "RhAl(110)", "about": "Part of a network of reactions for the thermal atomic layer deposition of RhAl on itself. The slab was cut from the crystal at rev-vdW-DF2's lattice (a = 2.990 Å), and is 6.4 Å thick, with its lowest 50% of atoms held and Al and Rh outermost. In rev-vdW-DF2 it had the lowest surface energy of 8 endings of 5 low-index faces that aren't polar, each in its smallest cell, at chemical potentials midway between those of the film's equilibria with its two neighbouring solids. In rev-vdW-DF2's tests of this slab with Cl, CO and an adatom, a finer k-mesh than the energies' moved an energy of adsorption by up to 0.04 eV (2.3%), a wider cell (where the site was the same) by 0.009 eV (0.5%), and more held layers by 0.06 eV (3.7%), where the percentages are of those energies' mean size.", "method": "Plane-wave PAW DFT in our DFT code. rev-vdW-DF2 made the structures and vibrations, from starts that learned potentials proposed, and r²SCAN+rVV10, optB88-vdW and RPBE are single points on those structures. optB88-vdW is close kin to rev-vdW-DF2, so their agreement shows little, and RPBE has no dispersion, so it binds large fragments too weakly. A star marks what is adsorbed. Each fragment is alone in its cell on a clean face, where a film that grows is crowded and rough. Energies are electronic, with no zero-point energy unless they say so. The slab is Al32Rh32, with its lowest 32 atoms held, in a cell of 1.01 nm² by 22.5 Å, with a dipole correction. Its k-mesh is 2×2 shifted for structures and 3×3 for energies, which are extrapolated from a Gaussian smearing of 0.2 eV. Each energy had a search for lower electronic states. rev-vdW-DF2's also tested for a magnet, and the other methods have spin only where it found one. Wavenumbers are with the slab held still, so by the reduced mass the stretch of a bond to one of its atoms is too low, by up to about half where that atom is much the lighter. Reactants and products are each at their lowest found, and apart, from runs that aren't among those timed here. Atoms count as bonded within 1.22 times the sum of their covalent radii plus 0.1 Å, and hollows of different stacking aren't told apart.", "search": "The learned potential PET-MAD began 18 scans and 40 guesses with the bonds half made, and refined the lowest, which it also tried at 24 other places. Another learned potential climbed from 32 copies of the lowest tops. DFT tried 2 of the lowest paths, and a lower one may exist. Moves between sites and conformers are taken to be faster than the step. One calculator jumped between all these structures, which is the likely cause of any warning on its trajectory's energy.", "known_errors": ["Against 15 barriers of small molecules on Ru, Rh, Ir and NiAl, derived from measurements (three are those of functionals that match molecular beams, one of them RPBE), the mean absolute error was 0.41 eV (46% of the mean size) in rev-vdW-DF2, 0.50 (55%) in r²SCAN+rVV10, 0.35 (39%) in optB88-vdW and 0.16 (18%) in RPBE. On average rev-vdW-DF2 put the 7 from the gas 0.56 eV (77%) too low, the 5 splittings on the surface 0.29 eV (31%) too low and the 3 recombinations 0.28 eV (22%) too high. In rev-vdW-DF2, 29 differences between them of over 0.2 eV (0.87 on average) were 58% off, and 86% had the right sign. So rev-vdW-DF2 missed our pass mark (0.2 eV and 25%, with differences under 50% off and 85% right in sign). RPBE met it. Trends between faces are barely tested. No measured case had a halogen, a precursor or a large ligand, or was on Mo or a silicide.", "A random 162 steps were searched again on PET-MAD alone, about three times as hard and from another seed. In rev-vdW-DF2 its top was over 0.1 eV lower (about 14% of a typical barrier) in 24, and that much higher in 11. Only 10 of the lower ones were converged saddles that lead to the products, and those were at most 0.5 eV lower.", "As a test of the program alone, VASP made r²SCAN+rVV10 single points on the same structures for 1099 steps of smaller fragments without spin. Its barriers differed from our DFT code's by a mean 0.004 eV (0.6% of their mean size), and by at most 0.03."], "outcome": "The top is a saddle that was converged on DFT's forces, with a negative curvature along its mode. DFT relaxations from its two sides gave the structures before and after it. Those could stop at 0.05 eV/Å, so either may be a shelf and no true minimum.", "top_above_the_reactants_eV": {"rev-vdW-DF2": 0.77, "r²SCAN+rVV10": 0.75, "optB88-vdW": 0.88, "RPBE": 0.93, "range": "0.18 eV, 22% of their mean size (0.13 eV without RPBE)"}, "reaction_energy_eV": {"rev-vdW-DF2": 0.14, "r²SCAN+rVV10": 0.13, "optB88-vdW": 0.24, "RPBE": 0.33, "range": "0.20 eV, 95% of their mean size (0.11 eV without RPBE)", "signs": "agree"}, "rates": {"about": "By transition-state theory, at kT/h over the highest in free energy of the top and the two sides, with no tunnelling, diffusion or count of equivalent paths. Where two fragments meet, a constant is per site, and is to be multiplied by both coverages. The adsorbate's atoms vibrate harmonically on a rigid slab, with imaginary modes and those under 50 cm⁻¹ raised to that, which understates the entropy of what is loosely bound.", "°C": [200, 300, 400], "forward": {"rev-vdW-DF2_zero_point_change_to_the_top_eV": -0.15, "rev-vdW-DF2_prefactor_over_the_top_at_300_°C_per_s": "2.4e+12", "log10_rate_constant_per_s": {"rev-vdW-DF2": [5.7, 6.9, 7.7], "r²SCAN+rVV10": [5.9, 7.1, 7.9], "optB88-vdW": [4.5, 5.9, 6.9], "RPBE": [4.0, 5.5, 6.5], "range": [1.9, 1.6, 1.4], "range_without_RPBE": [1.4, 1.2, 1.0]}}, "backward": {"rev-vdW-DF2_zero_point_change_to_the_top_eV": 0.02, "rev-vdW-DF2_prefactor_over_the_top_at_300_°C_per_s": "1.0e+13", "log10_rate_constant_per_s": {"rev-vdW-DF2": [6.0, 7.3, 8.1], "r²SCAN+rVV10": [6.1, 7.3, 8.2], "optB88-vdW": [5.9, 7.2, 8.1], "RPBE": [6.3, 7.5, 8.4], "range": [0.4, 0.3, 0.3], "range_without_RPBE": [0.2, 0.1, 0.1]}}}, "in_rev-vdW-DF2": {"apart": {"CH3NH*": "N to 1 Al and 1 Rh", "CH2NH*": "C to 1 Rh; N to 1 Al and 1 Rh", "H*": "H to 1 Al and 2 Rh"}, "along_the_path": {"before": {"eV_against_the_top_on_the_structures_mesh": -0.83, "parting_C1–H4_Å": 1.11, "bonded": "N to 1 Al and 1 Rh"}, "top": {"eV_against_the_top_on_the_structures_mesh": 0.0, "parting_C1–H4_Å": 1.6, "bonded": "C to 1 Rh; H to 1 Rh; N to 1 Al and 1 Rh"}, "after": {"eV_against_the_top_on_the_structures_mesh": -0.57, "parting_C1–H4_Å": 2.64, "bonded": "C to 1 Rh; H to 1 Al and 2 Rh; N to 1 Al and 1 Rh"}}, "at_the_top": {"bonds_to_the_slab_Å": {"C1–Rh(s)": [2.25], "H4–Rh(s)": [1.61], "N5–Al(s)": [1.91], "N5–Rh(s)": [2.23]}, "own_bonds_Å": {"C1–H2": 1.1, "C1–H3": 1.1, "C1–N5": 1.45, "N5–H6": 1.03}, "bader_charge_e": -0.69, "bader_charges_e": {"C1": 0.21, "H2": 0.02, "H3": 0.02, "H4": -0.03, "N5": -1.28, "H6": 0.36}, "work_function_eV": {"clean": 5.05, "with_it": 4.43}, "d_band_centre_of_the_bonded_atoms_when_clean_eV": -1.61, "largest_move_of_a_slab_atom_Å": 0.18, "wavenumbers_cm-1": "812i 173 227 323 342 431 537 647 787 1001 1145 1153 1277 1433 1933 2927 2987 3335", "structure_Å": "C1 0.00 0.00 2.01; H2 1.00 0.18 2.43; H3 -0.76 0.25 2.77; H4 -0.43 1.43 1.42; N5 -0.18 -1.35 1.52; H6 -0.46 -2.01 2.25; Rh(s) -0.03 0.91 -0.05; Al(s) 1.01 -1.74 0.08; Rh(s) -1.70 -1.47 -0.11"}}, "run_times": ["a search for a fragment's poses with the learned potential PET-MAD (70 atoms): 201 s on 16 vCPUs (Intel Xeon).", "a search for a step's saddles with the learned potential PET-MAD (70 atoms): 478 s on 16 vCPUs (AMD EPYC).", "rev-vdW-DF2 search for a saddle and its ends in our DFT code, with the learned potential PET-MAD choosing the steps (70 atoms): 282 s on 16 vCPUs (AMD EPYC).", "rev-vdW-DF2 relaxation of a slab in our DFT code (64 atoms): 21 s on 16 vCPUs (AMD EPYC).", "rev-vdW-DF2 single point on a slab in our DFT code, with a search for lower electronic states, 3 runs (64 to 70 atoms): 12 to 501 s each on 16 vCPUs (AMD EPYC, Intel Xeon).", "r²SCAN+rVV10 single point on a slab in our DFT code, with a search for lower electronic states, 2 runs (64 to 70 atoms): 55 to 344 s each on 16 vCPUs (AMD EPYC, Intel Xeon).", "optB88-vdW single point on a slab in our DFT code, with a search for lower electronic states, 2 runs (64 to 70 atoms): 19 to 27 s each on 16 vCPUs (AMD EPYC).", "RPBE single point on a slab in our DFT code, with a search for lower electronic states, 2 runs (64 to 70 atoms): 16 to 31 s each on 16 vCPUs (AMD EPYC).", "searches for saddles and their ends with a learned potential, and not DFT (70 atoms): 12 s on one shared H100.", "rev-vdW-DF2 force constants of an adsorbate by finite differences in our DFT code (70 atoms): 308 s on 16 vCPUs (AMD EPYC)."]}